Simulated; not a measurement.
{"formula": "Tl2AgYBr6", "space_group": "P2_1/c", "property": "orbital make-up of the electronic states", "method": {"name": "r²SCAN+rVV10, with Löwdin's projections of the states", "program": "our DFT code", "known_error": "In our tests on 61 crystals, our DFT code and VASP agreed within 0.05 eV on a centre and 1 point on a share nine times in ten, but another choice of orbitals often changes a share by 10 to 60% of itself, and typically moves a centre by 0.1 eV, or by 0.3 for an early metal's d and 0.7 for a metal's p."}, "notes": ["Our DFT code projects the states on free atoms' orbitals, made orthogonal by Löwdin's method, and our own script averages over energy, so counts and shares are approximate.", "A shell's centre is the mean energy of the middle 80% of its filled states, over all its element's atoms, and its marks are the means around their 10% and 90% points. Its count includes its share of the bonds, so a formally empty shell has one too.", "Energies are from the valence-band top, and states are counted down to −12 eV, or −17 for Tl 6s, Tl 6p, Y 4d and Br 4p. A shell may have gaps between its marks, so its centre is a mean and needn't be a level. Weight in a distant band can pull a mark far out, and the centre too.", "The shares of the highest filled and the lowest empty state are means over any states that are degenerate with them. Those within 0.3 eV can differ, since a flatter band nearby can outweigh that state.", "The rest of the states lies in shells that aren't named, such as most elements' outer s, or in no orbital, as between the atoms. At the lowest empty state it is so large that the named shells are a poor description. Most metals' empty p shells aren't projected on, so their neighbours' counts and shares take in part of that weight.", "The d shell of Y is wide enough to take in part of the neighbours' states, so its weight in the filled states can be too high.", "These states are calculated without spin–orbit coupling, which would split Br 4p and Tl 6p.", "The remaining notes are on the crystal's structure and ground state.", "r²SCAN+rVV10 puts Cu's and Ag's filled d levels too high, so such a compound's gap is typically 1 to 2 eV too narrow, and can close."], "structure": {"cell": {"a": 7.319, "b": 7.947, "c": 12.889, "beta": 123.18}, "sites": [["Tl", "4e", 0.2122, 0.0889, 0.748], ["Ag", "2a", 0, 0, 0], ["Y", "2d", 0.5, 0, 0.5], ["Br", "4e", 0.1384, 0.1853, 0.454], ["Br", "4e", 0.2766, 0.6964, 0.455], ["Br", "4e", 0.3532, 0.0154, 0.2501]], "relaxed_in": "r²SCAN+rVV10", "starting_structure": "a calculated one from the Alexandria database"}, "values": {"filled_shells": {"Tl 6s": {"electrons_per_atom": 2.0, "centre_eV": -3.4, "lower_mark_eV": -4.7, "upper_mark_eV": -0.5}, "Tl 6p": {"electrons_per_atom": 0.8, "centre_eV": null, "lower_mark_eV": null, "upper_mark_eV": -1.3}, "Ag 4d": {"electrons_per_atom": 9.9, "centre_eV": -1.9, "lower_mark_eV": -3.2, "upper_mark_eV": -0.4}, "Y 4d": {"electrons_per_atom": 1.7, "centre_eV": null, "lower_mark_eV": null, "upper_mark_eV": -0.9}, "Br 4p": {"electrons_per_atom": 5.4, "centre_eV": -1.91, "lower_mark_eV": -3.5, "upper_mark_eV": -0.6}}, "shares_within_0.3_eV_of_the_valence_band_top_percent": {"Br 4p": 59, "Ag 4d": 32, "Tl 6s": 6, "Y 4d": 2, "Tl 6p": 1, "the rest": 2}, "shares_within_0.3_eV_of_the_conduction_band_bottom_percent": {"Y 4d": 51, "Tl 6p": 15, "Br 4p": 6, "the rest": 27}, "shares_of_the_highest_filled_state_percent": {"Br 4p": 61, "Ag 4d": 28, "Tl 6s": 10, "the rest": 1}, "shares_of_the_lowest_empty_state_percent": {"Y 4d": 49, "Tl 6p": 7, "Br 4p": 3, "the rest": 41}}, "ground_state": {"method": "r²SCAN+rVV10", "program": "our DFT code", "energy_above_hull_meV_per_atom": 21, "magnetic_order": "none"}, "notes_on_the_results": {"notes": ["Part of Tl 6p lies far down, among the s bands, which pull its lower mark down to −14.1 eV, and can pull its centre too, which comes out at −4.25 eV, so neither is given as a value.", "Part of Y 4d lies far down, among the s bands, which pull its lower mark down to −13.3 eV, and can pull its centre too, which comes out at −3.46 eV, so neither is given as a value."]}, "run_times": {"this_property": ["Our DFT code, r²SCAN+rVV10 single point with density of states (20 atoms, 48 k-points, 336-point k-mesh for the density of states): 99 s on 16 vCPUs (Intel Xeon)."]}}